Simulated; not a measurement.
{"formula": "CaIr2B2", "space_group": "Fddd", "property": "surface energy and work function", "of": {"face": "(0 1 0)", "termination": "B, with CaIr2 at 0.67 Å beneath it as cut"}, "method": {"name": "r²SCAN on a slab", "program": "dft", "known_error": "In our r²SCAN tests, work functions were 0.2 eV too low on average and up to 0.7 (37 faces of 16 crystals), and five elements' mean surface energies within 21% of measurement; compounds' are untested."}, "notes": ["The surface stress is rough: in our test on one face of a metal, it went from 0.8 to 1.9 N/m with the mesh and the thickness.", "The cut breaks 18.9 Ca–B (2.98 to 3.40 Å), 12.6 Ca–Ir (3.03 Å), 12.6 Ir–B (2.15 Å) and 6.3 Ir–Ir (2.75 Å) bonds per nm², for the two new faces together.", "The slab is bare and stoichiometric. A learned potential (PET-OMat) chose its cut and starting positions, from which r²SCAN relaxed it. A reconstruction may have been missed, and no other thickness was tried.", "The values leave out spin–orbit coupling."], "values": {"surface_energy_J_per_m2": 2.02, "work_function_eV": 4.46, "tensile_surface_stress_averaged_over_directions_N_per_m": 2.4, "outer_atoms_move_out_from_slab_middle_A": {"B": -0.26}}, "structure": {"origin_choice": 2, "cell": {"a": 5.949, "b": 9.244, "c": 10.654}, "sites": [["Ca", "8a", 0.125, 0.125, 0.125], ["Ir", "16g", 0.125, 0.125, 0.4947], ["B", "16f", 0.125, 0.4473, 0.125]], "relaxed_in": "r²SCAN", "starting_structure": "a measured one from the Crystallography Open Database", "slab": {"atoms": 30, "thickness_A": 13.9, "surface_cell": {"a": 5.95, "b": 6.1, "gamma": 119.2}}}, "ground_state": {"method": "r²SCAN", "program": "dft", "energy_above_hull_meV_per_atom": 0, "magnetic_order": "none"}, "run_times": {"this_property": ["The learned potential PET-OMat, first guess at the structure, which DFT may not use (10 atoms): 9 s on 4 vCPUs (AMD EPYC).", "The learned potential PET-OMat, screening and relaxations of candidate slabs, 3 runs (at most 112 atoms): from 59 s (1 face) to 3.9 min (13 faces) on 16 vCPUs (AMD EPYC), summing to 6.0 min.", "r²SCAN relaxation in a fixed cell, 3 runs (30 atoms, cell with vacuum, 5 steps): from 29 s (49 k-points) to 41 s (42 k-points) on 16 vCPUs (AMD EPYC), summing to 1.7 min.", "r²SCAN single point, 6 runs: from 15 s (10 atoms, 1,300 k-points) to 59 s (30 atoms, 100 k-points, cell with vacuum) on 16 vCPUs (AMD EPYC), summing to 3.8 min.", "Together these used 3.1 vCPU-hours.", "These runs were for 3 cuts of its faces together."]}}